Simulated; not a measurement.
{"formula": "Sb3Se4", "space_group": "C2/m", "property": "surface energy and work function", "of": {"face": "(1 1 -1)", "terminations": ["Se, with Sb at 0.18 Å beneath it as cut", "Se, with Se at 0.53 Å beneath it as cut"]}, "method": {"name": "r²SCAN+rVV10 on a slab", "program": "dft", "known_error": "In our r²SCAN tests, work functions were 0.2 eV too low on average and up to 0.7 (37 faces of 16 crystals), and five elements' mean surface energies within 21% of measurement; compounds' are untested."}, "notes": ["The surface stress is rough: in our test on one face of a metal, it went from 0.8 to 1.9 N/m with the mesh and the thickness.", "Layers, chains or molecules can stay where the learned potential left them, with forces under the limit, so the outer atoms' moves are unsure.", "The cut breaks 14.3 Sb–Se (2.67 to 3.20 Å) bonds per nm², for the two new faces together.", "The slab's two sides differ, so its energy and stress are their means, and any pair of numbers is in the order of the terminations.", "The slab is bare and stoichiometric. A learned potential (PET-OMat) chose its cut and starting positions, from which r²SCAN+rVV10 relaxed it, with its middle held. A reconstruction may have been missed, and no other thickness was tried.", "The values leave out spin–orbit coupling."], "caution": "Some of these results are doubtful; see the notes after them.", "structure": {"cell": {"a": 7.668, "b": 3.958, "c": 12.992, "beta": 101.18}, "sites": [["Sb", "2a", 0, 0, 0], ["Sb", "4i", 0.4705, 0, 0.2779], ["Se", "4i", 0.1463, 0, 0.3917], ["Se", "4i", 0.2938, 0, 0.8706]], "relaxed_in": "r²SCAN+rVV10", "starting_structure": "a calculated one from the Alexandria database", "slab": {"atoms": 28, "thickness_A": 13.8, "surface_cell": {"a": 4.31, "b": 12.96, "gamma": 88.8}}}, "values": {"mean_surface_energy_J_per_m2": 0.2, "work_function_eV": null, "mean_tensile_surface_stress_averaged_over_directions_N_per_m": 1.3, "outer_atoms_move_out_from_slab_middle_A": [{"Se": -0.24}, {"Se": -0.01}]}, "ground_state": {"method": "r²SCAN+rVV10", "program": "dft", "energy_above_hull_meV_per_atom": 95, "magnetic_order": "none"}, "notes_on_the_results": {"notes": ["The crystal has next to no gap, but the slab has one of 0.31 eV, and its Fermi level is taken at the middle of that. So its levels are unreliable, and aren't given as values.", "Relaxing forms new Sb–Sb bonds of 2.91 Å.", "It moves Sb atoms by up to 2.9 Å, so the values are of a face that has rearranged, and may no longer end as it was cut."]}, "run_times": {"this_property": ["The learned potential PET-OMat, first guess at the structure, which DFT may not use (7 atoms): 10 s on 4 vCPUs (AMD EPYC).", "The learned potential PET-OMat, screening and relaxations of candidate slabs, 3 runs (at most 112 atoms): from 35 s (1 face) to 5.0 min (15 faces) on 16 vCPUs (AMD EPYC), summing to 6.9 min.", "r²SCAN+rVV10 relaxation in a fixed cell (7 atoms, 100 k-points, cell with vacuum, 5 steps): 14 s on 4 vCPUs (AMD EPYC 9R45).", "r²SCAN+rVV10 relaxation in a fixed cell (28 atoms, 27 k-points, cell with vacuum, 8 steps): 94 s on 16 vCPUs (AMD EPYC).", "r²SCAN+rVV10 single point, 3 runs (7 atoms): from 18 s (196 k-points, cell with vacuum) to 2.4 min (1,235 k-points) on 4 vCPUs, summing to 3.8 min.", "r²SCAN+rVV10 single point (28 atoms, 65 k-points, cell with vacuum): 67 s on 16 vCPUs (AMD EPYC).", "r²SCAN+rVV10 relaxation in a fixed cell (28 atoms, 30 k-points, cell with vacuum, 9 steps): 6 s on one H100 GPU.", "r²SCAN+rVV10 relaxation in a fixed cell (28 atoms, 30 k-points, cell with vacuum, 9 steps): 2.4 min on 16 vCPUs (Intel Xeon).", "r²SCAN+rVV10 single point, 2 runs: 4.2 min (28 atoms, 70 k-points, cell with vacuum) and 4.6 min (7 atoms, 1,190 k-points) on 4 vCPUs.", "r²SCAN+rVV10 single point (28 atoms, 70 k-points, cell with vacuum): 1.9 min on 16 vCPUs (Intel Xeon).", "r²SCAN+rVV10 single point with band energies, 2 runs (28 atoms, cell with vacuum): 98 s (70 k-points, bands at 24 k-points) and 2.8 min (65 k-points, bands at 26 k-points) on 16 vCPUs (Intel Xeon).", "Together these used 5.8 vCPU-hours and 6 s of an H100.", "These runs were for 4 cuts of its faces together."]}}